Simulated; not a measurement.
{"formula": "C10H10N2O3", "space_group": "P2_1", "property": "relaxed structure and formation energy", "method": {"name": "r²SCAN+rVV10", "program": "dft", "known_error": "On molecular and organic crystals with hydrogen in our tests, none with a Hubbard U, it put 14 formation energies 0.1 eV per atom below their measured enthalpies, and made volumes 5% too small, on average. Its competing phases and elements may have used any of our builds. Put on one zero, their energies agreed within 0.13 meV per atom in nine of ten, but about one magnetic run in fifty ended in another state."}, "notes": ["The hull is built from a list of measured and predicted phases of these elements, in the same method. Most of those were relaxed by a learned potential and then loosely by DFT, which in a few left the potential's cell as it was.", "The formation energy leaves out zero-point energy, which matters with so much hydrogen, and in our tests those of compounds rich in N–H bonds lay 0.06 to 0.19 eV per atom below their measured enthalpies.", "The cohesive energy is relative to free atoms, and not to free molecules.", "An organic compound can lie far above the hull and still keep, since its bonds change only over high barriers.", "The groups are judged by their atoms' distances, and leave out bonds to metals.", "A label such as C1 counts that element's sites, in the structure's order.", "The formation energy is relative to graphite, H₂ molecules, O₂ molecules and N₂ molecules.", "Our list of phases has no other structure of this formula, so none was compared.", "In a crystal of molecules, the gap in r²SCAN+rVV10 was typically 35 to 45% narrower than by G₀W₀ in our tests."], "values": {"formation_energy_eV_per_atom": -0.311, "energy_above_hull_meV_per_atom": 168, "cohesive_energy_eV_per_atom": 5.06, "band_gap_eV": 3.9, "gap_is_direct": false, "least_direct_gap_eV": 3.92, "density_g_per_cm3": 1.49, "volume_Å3_per_atom": 9.21, "magnetic_order": "none", "covalent_groups_of_non_metals_per_formula_unit": {"C10H10N2O3": 1}, "dimensions_of_bonding": 0, "is_polar": true, "nearest_neighbours_Å": {"H–O": 1.0, "H–N": 1.03, "C–H": 1.08, "C–O": 1.25, "C–N": 1.33}, "neighbours": {"C1, C6, C9 and C10": "1 H at 1.08 Å and 2 C at 1.39 to 1.40 Å (C–C–C 116 to 122°)", "C2 and C7": "1 N at 1.38 Å and 2 C at 1.39 to 1.40 Å", "C3": "2 N at 1.33 and 1.34 Å (110° apart) and 1 C at 1.51 Å", "C4": "2 H at 1.09 Å (106° apart) and 2 C at 1.52 Å (C–C–C 113°)", "C5": "1 H at 1.10 Å, 1 O at 1.40 Å and 2 C at 1.51 and 1.52 Å", "C8": "2 O at 1.25 and 1.27 Å (124° apart) and 1 C at 1.52 Å", "H1, H2, H3, H4, H6, H8 and H9": "1 C at 1.08 to 1.10 Å", "H5 and H7": "1 N at 1.03 to 1.06 Å, facing 1 O at 1.62 to 1.70 Å (N–H···O 167 to 169°)", "H10": "1 O at 1.00 Å, facing 1 O at 1.59 Å (O–H···O 177°)", "O1 and O2": "1 C at 1.25 to 1.27 Å", "O3": "1 H at 1.00 Å and 1 C at 1.40 Å", "N1 and N2": "1 H at 1.03 to 1.06 Å and 2 C at 1.33 to 1.38 Å (C–N–C 109°)"}, "lowest_mixture_of_other_formulas": [{"formula": "C", "share_of_atoms": 0.38}, {"formula": "(NH4)2CO3·H2O", "space_group": "Pnma", "share_of_atoms": 0.34, "formation_energy_eV_per_atom": -0.855, "structure_is_from": "OQMD"}, {"formula": "NH3·H2O", "space_group": "Pbca", "share_of_atoms": 0.28, "formation_energy_eV_per_atom": -0.675}], "energy_above_that_mixture_meV_per_atom": 168}, "structure": {"cell": {"a": 4.565, "b": 10.238, "c": 10.069, "beta": 101.97}, "sites": [["C", "2a", 0.0051, 0.0046, 0.4342], ["C", "2a", 0.0116, 0.015, 0.2974], ["C", "2a", 0.0669, 0.5, 0.9259], ["C", "2a", 0.1886, 0.5807, 0.1642], ["C", "2a", 0.2018, 0.465, 0.0709], ["C", "2a", 0.2011, 0.0848, 0.522], ["C", "2a", 0.2148, 0.0976, 0.2517], ["C", "2a", 0.3657, 0.6986, 0.1324], ["C", "2a", 0.3958, 0.1716, 0.4757], ["C", "2a", 0.4082, 0.1791, 0.3393], ["H", "2a", 0.0429, 0.1115, 0.841], ["H", "2a", 0.0656, 0.3854, 0.1005], ["H", "2a", 0.15, 0.4397, 0.5306], ["H", "2a", 0.2013, 0.0818, 0.6296], ["H", "2a", 0.2959, 0.1194, 0.0502], ["H", "2a", 0.2757, 0.5506, 0.2689], ["H", "2a", 0.3395, 0.3921, 0.815], ["H", "2a", 0.4395, 0.7448, 0.6971], ["H", "2a", 0.4594, 0.7329, 0.4508], ["H", "2a", 0.5144, 0.3404, 0.0437], ["O", "2a", 0.4159, 0.7884, 0.2179], ["O", "2a", 0.4476, 0.7005, 0.019], ["O", "2a", 0.503, 0.4276, 0.0863], ["N", "2a", 0.1615, 0.4577, 0.817], ["N", "2a", 0.1629, 0.0819, 0.1125]], "relaxed_in": "r²SCAN+rVV10", "before_relaxation": {"source": "a measured one from the Crystallography Open Database", "space_group": "P2_1", "cell": {"a": 4.635, "b": 10.483, "c": 10.215, "beta": 101.11}, "sites": [["C", "2a", 0.0058, 0, 0.4328], ["C", "2a", 0.0121, 0.0153, 0.298], ["C", "2a", 0.0654, 0.5073, 0.9227], ["C", "2a", 0.1885, 0.5908, 0.1579], ["C", "2a", 0.1947, 0.4752, 0.0666], ["C", "2a", 0.1984, 0.0741, 0.5213], ["C", "2a", 0.2102, 0.0978, 0.2555], ["C", "2a", 0.3744, 0.703, 0.1269], ["C", "2a", 0.3883, 0.1625, 0.4781], ["C", "2a", 0.4008, 0.1747, 0.3441], ["H", "2a", 0.0156, 0.1196, 0.8516], ["H", "2a", 0.0734, 0.406, 0.0915], ["H", "2a", 0.1218, 0.4427, 0.5382], ["H", "2a", 0.2027, 0.0651, 0.6123], ["H", "2a", 0.2591, 0.1283, 0.0638], ["H", "2a", 0.2619, 0.564, 0.2502], ["H", "2a", 0.3044, 0.4063, 0.818], ["H", "2a", 0.4704, 0.7312, 0.6851], ["H", "2a", 0.4924, 0.7137, 0.4595], ["H", "2a", 0.497, 0.3682, 0.039], ["O", "2a", 0.4319, 0.788, 0.2123], ["O", "2a", 0.4492, 0.7057, 0.0137], ["O", "2a", 0.4889, 0.4352, 0.0818], ["N", "2a", 0.1582, 0.4617, 0.8164], ["N", "2a", 0.1589, 0.0878, 0.1173]]}}, "measured": ["Measured at 220 K: a = 4.635 Å, b = 10.483 Å, c = 10.215 Å and β = 101.11° (Delval et al., New Journal of Chemistry, 2008; COD 7051845). The relaxed volume is 5.5% smaller. In the measured cell, the relaxed fractional coordinates put every atom but H within 0.14 Å of its measured place, and every H within 0.29 Å. A measured place of H is often rough, above all where it was found with X-rays, which hardly see H and put it too near the atom that it is bonded to."], "notes_on_the_results": {"notes": ["DFT reaches this structure both by itself and after a learned potential has taken the relaxation's first steps. No distortion of lower symmetry was looked for, except any that an order of spins or orbitals brings, so the crystal may be unstable against one.", "Its volume ends 5% smaller than in the measured structure from which it began. The calculation leaves out thermal and zero-point expansion.", "The strongest bonds, judged by their lengths, form separate C₁₀H₁₀O₃N₂ groups, and the shortest contact between those is H–O at 1.59 Å. Between atoms other than H it is O–O at 2.58 Å.", "No moments survive from a start with parallel spins.", "The band gap is indirect, from the zone-boundary point k = (0.5, 0, 0) to a point near k = (0.43, 0, −0.33). At their nearest, the two edges' k-points lie 0.25 Å⁻¹ apart. The least direct gap lies at a point near k = (0.47, 0, −0.34). Here k is in the reciprocal axes of the conventional cell."]}, "run_times": {"relaxation_and_ground_state": ["The learned potential PET-MAD, first guess at the structure, which DFT may not use (50 atoms): 37 s on 4 vCPUs (AMD EPYC).", "r²SCAN+rVV10 single point, 2 runs (50 atoms, 20 k-points, spin-polarised): 16 to 19 s each on 16 vCPUs (Intel Xeon).", "r²SCAN+rVV10 relaxation, 3 runs (50 atoms): from 13 s (84 k-points, 2 steps) to 46 s (16 k-points, 13 steps) on 16 vCPUs, summing to 97 s.", "r²SCAN+rVV10 single point with band energies, 3 runs (50 atoms, 24 k-points): from 11 s (bands at 11 k-points) to 24 s (bands at 74 k-points) on 16 vCPUs, summing to 50 s.", "Together these used 51 vCPU-minutes."]}}